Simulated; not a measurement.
{"formula": "Nd2BiN", "space_group": "P4/nmm", "property": "plasma frequency and Fermi velocity", "method": {"name": "r²SCAN+rVV10", "program": "Our DFT code and BoltzTraP2 26.3.1", "known_error": "In our tests on 28 metals, its plasma frequencies missed the measured ones by 13% in the median and were mostly too high, most of all in the magnets Fe and FeSn, at 1.7 and 2.6 times the measured."}, "notes": ["BoltzTraP2 interpolated the bands from 4200 irreducible k-points. The sums over the Fermi surface are at 300 K, without spin–orbit coupling. The plasma frequency is Drude's, unscreened. All electrons are taken to have one mean free path λ, which isn't calculated. Correlations that make electrons heavier are left out.", "The remaining notes are on the crystal's structure and ground state.", "Nd is calculated as trivalent, with its 4f electrons held in the core, so their moment and levels are left out. Its PAW file is pslibrary's, regenerated with an added f projector that was set by agreement with VASP.", "The ground state's values with spin–orbit coupling are our DFT code's without it, plus the changes that VASP finds in r²SCAN, since our DFT code can't add it with our PAW files that hold 4f electrons in the core."], "caution": "Some of these results are doubtful; see the notes after them.", "structure": {"origin_choice": 2, "cell": {"a": 4.705, "c": 9.347}, "sites": [["Nd", "2a", 0.75, 0.25, 0], ["Nd", "2c", 0.25, 0.25, 0.3262], ["Bi", "2c", 0.25, 0.25, 0.6942], ["N", "2c", 0.25, 0.25, 0.0826]], "relaxed_in": "r²SCAN+rVV10", "starting_structure": "a calculated one from the Materials Project"}, "values": {"plasma_frequency_eV": 1.35, "rms_fermi_velocity_1e5_m_per_s": 3.83, "resistivity_times_mean_free_path_1e-16_ohm_m2": 108, "lowest_plasma_frequency_eV": 1.31, "highest_plasma_frequency_eV": 1.43, "resistivity_times_mean_free_path_along_best_axis_1e-16_ohm_m2": 97.2, "resistivity_times_mean_free_path_along_worst_axis_1e-16_ohm_m2": 115}, "ground_state": {"method": "r²SCAN+rVV10", "program": "our DFT code", "energy_above_hull_meV_per_atom": 10, "magnetic_order_without_4f_moments": "none"}, "notes_on_the_results": {"notes": ["The plasma frequency is 1.31 eV in the ab plane and 1.43 along c, with a root mean square of 1.35. On their own k-mesh, these sums have 0.12 states per eV and atom at the Fermi level.", "The resistivity times λ is 115 × 10⁻¹⁶ Ω m² in the ab plane and 97.2 along c, with a harmonic mean of 108.", "In this method it has few carriers, whose number rests on a slight overlap of the bands, so these figures are only rough.", "The remaining notes are on the crystal's structure and ground state.", "The ground state's bands, in r²SCAN+rVV10, touch or overlap only slightly, and that functional can close a real gap."]}, "run_times": {"this_property": ["Our DFT code, r²SCAN+rVV10 single point with band energies (8 atoms, 216 k-points, bands at 50 k-points): 17 s on 4 vCPUs (AMD EPYC).", "Our DFT code, r²SCAN+rVV10 single point with band energies, 11 runs (8 atoms, 216 k-points): from 8 s (bands at 108 k-points) to 37 s (bands at 2,100 k-points) on 16 vCPUs (AMD EPYC), summing to 3.4 min.", "BoltzTraP2, band interpolation and Boltzmann transport, 5 runs (8 atoms, 8 bands): from 3 s (108 irreducible k-points) to 24 s (1,617 irreducible k-points) on 4 vCPUs (AMD EPYC), summing to 44 s.", "BoltzTraP2, band interpolation and Boltzmann transport (8 atoms, 8 bands, 4,200 irreducible k-points): 81 s on 32 vCPUs (AMD EPYC).", "Together these used 1.7 vCPU-hours."]}}